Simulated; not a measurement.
{"formula": "Ca2PtGe", "space_group": "P2_1/m", "property": "electric field gradients and quadrupole couplings", "method": {"name": "r²SCAN", "program": "dft", "known_error": "These runs use's own PAW data, which differ from the ground state's."}, "notes": ["The gradients are for atoms at rest. Vzz is the tensor's principal value of largest size. A coupling is the size of eQVzz/h, for the isotope's tabulated quadrupole moment Q (Stone, IAEA, INDC(NDS)-0833, 2021). A site's number counts its element's sites in the structure's order.", "Spin–orbit coupling is left out, which can move the gradients at and beside Pt. In our tests it moved some heavy elements' by next to nothing, and Bi's in Bi₂Se₃ by over half.", "We haven't compared a gradient at Pt with measurement, so the known error doesn't cover it."], "caution": "Some of these results are doubtful; see the notes after them.", "values": {"sites": {"Ca1": {"Vzz_1e21_V_per_m2": 1.43, "asymmetry": 0.87, "isotope": "43Ca", "quadrupole_coupling_size_MHz": 1.41, "highest_NQR_line_MHz": 0.277}, "Ca2": {"Vzz_1e21_V_per_m2": 1.33, "asymmetry": 0.6, "isotope": "43Ca", "quadrupole_coupling_size_MHz": 1.31, "highest_NQR_line_MHz": 0.27}, "Pt": {"Vzz_1e21_V_per_m2": -46.1, "asymmetry": 0.11, "Vzz_axis": "along b"}, "Ge": {"Vzz_1e21_V_per_m2": 3.18, "asymmetry": 0.8, "isotope": "73Ge", "quadrupole_coupling_size_MHz": 15.1, "highest_NQR_line_MHz": 2.38}}}, "structure": {"cell": {"a": 5.44, "b": 4.502, "c": 8.289, "beta": 102.33}, "sites": [["Ca", "2e", 0.2067, 0.25, 0.4283], ["Ca", "2e", 0.7254, 0.25, 0.9258], ["Pt", "2e", 0.1761, 0.25, 0.7746], ["Ge", "2e", 0.6647, 0.25, 0.2736]], "relaxed_in": "r²SCAN", "starting_structure": "a calculated one from the Alexandria database"}, "ground_state": {"method": "r²SCAN", "program": "dft", "energy_above_hull_meV_per_atom": 58, "magnetic_order": "none"}, "notes_on_the_results": {"notes": ["By Löwdin's projections in the DFT code, Pt's d orbitals hold 9.14 electrons, and dxy + dx²−y² − (dxz + dyz)/2 − dz² is +0.17, with z along the axis of Vzz. These counts move charge from anions to cations, so they compare only between sites with like neighbours, and to about 0.03 electron. A positive imbalance makes Vzz more positive, but uneven p orbitals, which aren't counted, often outweigh it.", "The gradient at Pt is what is left of large parts that cancel.", "At Ca1, Ca2 and Ge, a coarser mesh of k-points may change the gradient by up to a quarter, or by 0.04 × 10²¹ V/m² where it is small.", "Where the asymmetry is near 1, Vzz's sign and axis say little."]}, "run_times": {"this_property": ["r²SCAN single point with electric field gradients (8 atoms, 2,100 k-points): 96 s on 16 vCPUs (Intel Xeon).", "r²SCAN single point with electric field gradients on a coarser k-mesh as a check (8 atoms, 960 k-points): 85 s on 4 vCPUs (Intel Xeon).", "r²SCAN single point (8 atoms, 432 k-points): 12 s on 16 vCPUs (AMD EPYC).", "Together these used 34 vCPU-minutes."]}}